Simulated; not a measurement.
{"formula": "NpBr2Cl2", "space_group": "Cmmm", "property": "altermagnetism and spin splitting", "method": {"name": "r²SCAN+rVV10", "program": "dft", "known_error": "Its classing of a given order agreed with a second analysis for all 137 antiferromagnets in our tests, so it is as sure as the calculated order and structure."}, "notes": ["These values belong to the calculated collinear order, which may well not be the real one, and another order would have others.", "The values leave out spin–orbit coupling.", "The remaining notes are on the crystal's structure and ground state.", "A partly filled 5f shell has several states in r²SCAN, and a calculation can end in one that is up to 0.1 eV per atom above the lowest, with another gap and another ranking of the magnetic orders.", "The moments on neptunium are the spins alone, without the orbital moment, which opposes the spin and is usually as large or larger. The real moments on neptunium, and their order, may be quite different, or they may vanish.", "r²SCAN puts the filled 5f levels of neptunium too high and the empty ones too low, so the real gap may be much wider than r²SCAN's, as it was by 1.5 to 2 eV in our tests of three dioxides.", "r²SCAN+rVV10 can choose the wrong magnetic order, or give one to a crystal that really has none."], "caution": "The crystal's structure or ground state is in some doubt; see the notes after the results.", "structure": {"cell": {"a": 8.383, "b": 9.1, "c": 4.146}, "sites": [["Np", "2a", 0, 0, 0], ["Br", "4i", 0, 0.292, 0], ["Cl", "4h", 0.2057, 0, 0.5]], "relaxed_in": "r²SCAN+rVV10", "starting_structure": "a calculated one from the Alexandria database"}, "values": {"is_altermagnet": false, "largest_spin_moment_within_a_sphere_μB": 2.94}, "ground_state": {"method": "r²SCAN+rVV10", "program": "dft", "energy_above_hull_meV_per_atom": 23, "magnetic_order": "antiferromagnetic", "kind_of_order_is_decided_in_this_method": false}, "notes_on_the_results": {"notes": ["In the calculated order, spins are parallel out to 4.15 Å, and opposed in half of the Np–Np pairs at 6.19 Å and in half at 7.45 Å. The real crystal's pattern can be another.", "It isn't an altermagnet, since a translation takes one spin's atoms to the other's, which makes the two spins' bands the same at every k-point. None of the orders that were searched is one.", "The remaining notes are on the crystal's structure and ground state.", "Its orders lie further apart than couplings of spins could put them, mostly by their fillings of the 5f orbitals, so the order is in doubt."]}}